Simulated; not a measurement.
{"formula": "CdPuF6", "space_group": "R-3m", "property": "electric field gradients and quadrupole couplings", "method": {"name": "r²SCAN+U (U = 1 eV on Pu)", "program": "dft", "known_error": "In our tests on 74 crystals, none a known magnet or with a U, 83 quadrupole couplings lay typically 10% from the measured ones, but small ones can be far off, and in four salts with nearly degenerate d orbitals Fe's Mössbauer splittings were mostly 1.6 to 3 times too large."}, "notes": ["The gradients are for atoms at rest. Vzz is the tensor's principal value of largest size.", "Spin–orbit coupling is left out, which can move the gradients at and beside Pu. In our tests it moved some heavy elements' by next to nothing, and Bi's in Bi₂Se₃ by over half.", "The gradients are those of the magnetic state, whose order, uneven filling of the orbitals or slight distortion can give a site a gradient or an asymmetry that the structure's symmetry forbids. Where it makes a site's atoms differ, the largest is given.", "The remaining notes are on the crystal's structure and ground state.", "r²SCAN+U can choose the wrong magnetic order, or give one to a crystal that really has none."], "caution": "The crystal's structure or ground state is in some doubt; see the notes after the results.", "structure": {"cell": {"a": 6.092, "c": 15.66}, "sites": [["Cd", "3a", 0, 0, 0], ["Pu", "3b", 0, 0, 0.5], ["F", "18h", 0.1634, 0.8366, 0.5834]], "relaxed_in": "r²SCAN+U (U = 1 eV on Pu)", "starting_structure": "a calculated one from the Open Quantum Materials Database"}, "values": {"sites": {"Cd": {"Vzz_1e21_V_per_m2": -0.56, "asymmetry": 0.0, "Vzz_axis": "along c"}, "Pu": {"Vzz_1e21_V_per_m2": null}, "F": {"Vzz_1e21_V_per_m2": 7.91, "asymmetry": 0.05}}}, "ground_state": {"method": "r²SCAN+U", "program": "dft", "energy_above_hull_meV_per_atom": 83, "magnetic_order": "ferromagnetic", "kind_of_order_is_decided_in_this_method": false}, "notes_on_the_results": {"notes": ["In 10²¹ V/m², Vzz comes out as −36.6 (asymmetry 0.00) at Pu. That isn't given as a value, since the f shell may be partly filled, and this calculation can't be relied on for which of its orbitals are filled.", "The remaining notes are on the crystal's structure and ground state.", "The crystal's relaxation began in space group Fm-3m with 8 atoms in the primitive cell, and didn't keep that symmetry.", "The ground state's moments on plutonium are the spins alone, without the orbital moments that spin–orbit coupling brings. The real moments on plutonium, and their order, may be quite different, or they may vanish.", "The magnetic order is undecided, since the lowest states are too close to rank with confidence.", "The gap depends on the order: in r²SCAN+U and on the same k-points, another state, with opposed spins and no net moment, has a gap that is 0.06 eV wider.", "The electrons with a U may settle in several states, and this is the lowest that a search found in this cell. An order of f orbitals can distort a crystal far more here than it really does."]}, "run_times": {"this_property": ["r²SCAN+U single point with electric field gradients (8 atoms, 6×6×6 k-mesh, spin-polarised): 27 s on 4 vCPUs (Intel Xeon)."]}}